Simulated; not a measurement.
{"formula": "NaEr(PO4)F", "space_group": "C2/m", "property": "band gap", "method": {"name": "HSE06, without phonons or spin–orbit coupling", "program": "our DFT code"}, "notes": ["HSE06's band edges were sought on its k-mesh, at points where the ground state's bands lie at or near their edges, and where its own levels pointed to a narrower gap. So a place that symmetry doesn't fix is usually taken from those bands, and is only rough.", "Real 4f levels can lie within the gap, and absorb light below it.", "Coordinates of k are in the reciprocal axes of the conventional cell.", "The remaining notes are on the crystal's structure and ground state.", "Er is calculated as trivalent, with its 4f electrons held in the core, so their moment and levels are left out. Its PAW file is pslibrary's, regenerated with an added f projector that was set by agreement with VASP."], "values": {"band_gap_eV": 7.55, "gap_type": "indirect", "valence_top_at": "near k = (0.48, 0, 0.29)", "conduction_bottom_at": "Γ", "least_direct_gap_eV": 7.64, "least_direct_gap_at": "Γ"}, "structure": {"cell": {"a": 8.849, "b": 6.876, "c": 6.423, "beta": 106.17}, "sites": [["Na", "4g", 0, 0.2058, 0], ["Er", "4i", 0.2165, 0, 0.6158], ["P", "4i", 0.3462, 0, 0.2236], ["O", "4i", 0.2418, 0, 0.9894], ["O", "4i", 0.4802, 0, 0.7715], ["O", "8j", 0.1949, 0.3232, 0.654], ["F", "4i", 0.0186, 0, 0.3118]], "relaxed_in": "r²SCAN", "starting_structure": "a measured one from the Crystallography Open Database"}, "ground_state": {"method": "r²SCAN", "program": "our DFT code", "energy_above_hull_meV_per_atom": 2, "band_gap_eV": 6.46, "magnetic_order_without_4f_moments": "none"}, "notes_on_the_results": {"on_the_method": {"known_error": "In our tests on 19 crystals other than halides to which it gave over 6 eV, HSE06 missed the measured gap, mostly an edge of absorption, by 0.65 eV on average, and was usually too narrow."}}, "run_times": {"this_property": ["Our DFT code, HSE06 single point with band energies (16 atoms, 30 k-points, bands at 5 k-points): 76 s on 16 vCPUs (AMD EPYC)."]}}